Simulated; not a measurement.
{"formula": "Ag3SbSe2S2", "space_group": "C2", "property": "Bader charges", "method": {"name": "r²SCAN+rVV10, with Bader's analysis of the density", "program": "our DFT code", "known_error": "In our tests on over 100 crystals, our DFT code's and VASP's mean charges of an element differed by 0.01 e in the median, and by about 0.3 e at most, in perchlorates, where our DFT code's match a calculation with all the electrons."}, "notes": ["A Bader charge is not an oxidation state: in a salt it's usually smaller, and in an alloy it also counts how the atoms share the space.", "Our own script averages the atoms' charges, and gives any maximum of the density on a bond between two like atoms of a non-metal or metalloid to those atoms.", "The values leave out spin–orbit coupling.", "The remaining notes are on the crystal's structure and ground state.", "r²SCAN+rVV10 puts Cu's and Ag's filled d levels too high, so such a compound's gap is typically 0.6 to 1.1 eV too narrow, and can close."], "caution": "The crystal's structure or ground state is in some doubt; see the notes after the results.", "structure": {"cell": {"a": 12.639, "b": 5.698, "c": 6.149, "beta": 118.61}, "sites": [["Ag", "2a", 0, 0, 0], ["Ag", "4c", 0.2191, 0.3434, 0.2694], ["Sb", "2b", 0, 0.4438, 0.5], ["Se", "4c", 0.1435, 0.169, 0.8354], ["S", "4c", 0.1099, 0.6717, 0.3511]], "relaxed_in": "r²SCAN+rVV10", "starting_structure": "a calculated one from the Open Quantum Materials Database"}, "values": {"mean_charges_e": {"Ag": 0.37, "Sb": 1.35, "Se": -0.52, "S": -0.72}, "mean_basin_volumes_Å3": {"Ag": 21.4, "Sb": 20.9, "Se": 29.1, "S": 25.5}}, "ground_state": {"method": "r²SCAN+rVV10", "program": "our DFT code", "energy_above_hull_meV_per_atom": 42, "magnetic_order": "none"}, "notes_on_the_results": {"notes": ["The remaining notes are on the crystal's structure and ground state.", "The crystal's relaxation moved far from the starting structure."]}, "run_times": {"this_property": ["Our DFT code, r²SCAN+rVV10 single point with Bader charges (8 atoms, 200 k-points): 39 s on 4 vCPUs (AMD EPYC)."]}}